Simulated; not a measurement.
{"formula": "Ca2TiTaO6", "space_group": "C2/m", "property": "electric field gradients and quadrupole couplings", "method": {"name": "r²SCAN+U (U = 1.4 eV on Ti)", "program": "dft", "known_error": "In our tests on 74 crystals, none a known magnet or with a U, 83 quadrupole couplings lay typically 10% from the measured ones, but small ones can be far off, and in four salts with nearly degenerate d orbitals Fe's Mössbauer splittings were mostly 1.6 to 3 times too large."}, "notes": ["The gradients are for atoms at rest. Vzz is the tensor's principal value of largest size. A coupling is the size of eQVzz/h, for the isotope's tabulated quadrupole moment Q (Stone, IAEA, INDC(NDS)-0833, 2021). A site's number counts its element's sites in the structure's order.", "Spin–orbit coupling is left out, which can move the gradients at and beside Ta. In our tests it moved some heavy elements' by next to nothing, and Bi's in Bi₂Se₃ by over half.", "The gradients are those of the magnetic state, whose order, uneven filling of the orbitals or slight distortion can give a site a gradient or an asymmetry that the structure's symmetry forbids. Where it makes a site's atoms differ, the largest is given. An NQR line leaves out the hyperfine field of that order, which would split it.", "The remaining notes are on the crystal's structure and ground state.", "r²SCAN+U can choose the wrong magnetic order, or give one to a crystal that really has none.", "A U can give moments to a compound with one d electron that really has none, as it does the metal SrVO₃, and VO₂, whose ions really pair."], "caution": "The crystal's structure or ground state is in some doubt; see the notes after the results.", "values": {"sites": {"Ca": {"Vzz_1e21_V_per_m2": -2.45, "asymmetry": 0.45, "isotope": "43Ca", "quadrupole_coupling_size_MHz": 2.42, "highest_NQR_line_MHz": 0.508}, "Ti": {"Vzz_1e21_V_per_m2": 5.97, "asymmetry": 0.07, "Vzz_axis": "towards a neighbouring O", "isotope": "49Ti", "quadrupole_coupling_size_MHz": 35.7, "highest_NQR_line_MHz": 7.64}, "Ta": {"Vzz_1e21_V_per_m2": 9.44, "asymmetry": 0.77, "isotope": "181Ta", "quadrupole_coupling_size_MHz": 723, "highest_NQR_line_MHz": 145}, "O1": {"Vzz_1e21_V_per_m2": -1.27, "asymmetry": 0.6, "isotope": "17O", "quadrupole_coupling_size_MHz": 0.788, "highest_NQR_line_MHz": 0.223}, "O2": {"Vzz_1e21_V_per_m2": 0.97, "asymmetry": 0.4, "isotope": "17O", "quadrupole_coupling_size_MHz": 0.599, "highest_NQR_line_MHz": 0.174}}}, "structure": {"cell": {"a": 9.51, "b": 5.59, "c": 5.57, "beta": 126.03}, "sites": [["Ca", "4i", 0.25, 0, 0.7695], ["Ti", "2a", 0, 0, 0], ["Ta", "2d", 0, 0.5, 0.5], ["O", "4i", 0.2504, 0, 0.3496], ["O", "8j", 0.0551, 0.2539, 0.7984]], "relaxed_in": "r²SCAN+U (U = 1.4 eV on Ti)", "starting_structure": "a calculated one from the Alexandria database"}, "ground_state": {"method": "r²SCAN+U", "program": "dft", "energy_above_hull_meV_per_atom": 8, "magnetic_order": "antiferromagnetic"}, "notes_on_the_results": {"notes": ["The remaining notes are on the crystal's structure and ground state.", "The crystal lies 8 meV per atom above another structure of this formula, one from the Materials Project in space group P2_1/m.", "The electrons with a U may settle in several states, and this is the lowest that a search found in this cell."]}, "run_times": {"this_property": ["r²SCAN+U single point with electric field gradients (20 atoms, 192 k-points, spin-polarised): 65 s on 16 vCPUs (AMD EPYC)."]}}